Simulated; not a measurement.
{"formula": "CuSO4", "space_group": "Pnma", "property": "altermagnetism and spin splitting", "method": {"name": "r²SCAN", "program": "dft", "known_error": "Its classing of a given order agreed with a second analysis for all 137 antiferromagnets in our tests, and r²SCAN overstated the largest splitting by 40% in the one metal that we set against photoemission (Yang et al., arXiv:2405.12575)."}, "notes": ["A mean splitting is over a k-mesh with points where symmetry allows no splitting, which in our tests made it typically 5% too low, and can hide most of a small one.", "The search can miss an order that alternates from cell to cell, which would be no altermagnet. In our tests on 166 altermagnets that such a search had put below all other sorts of order, a missed one cut that lead by over 25% in a quarter of them, and lay below the altermagnet in two.", "The remaining notes are on the crystal's structure and ground state.", "r²SCAN can choose the wrong magnetic order, or give one to a crystal that really has none."], "caution": "The crystal's structure or ground state is in some doubt; see the notes after the results.", "structure": {"cell": {"a": 8.385, "b": 6.662, "c": 4.878}, "sites": [["Cu", "4a", 0, 0, 0], ["S", "4c", 0.1837, 0.25, 0.447], ["O", "4c", 0.1305, 0.25, 0.7304], ["O", "4c", 0.3662, 0.25, 0.4332], ["O", "8d", 0.1334, 0.0651, 0.3059]], "relaxed_in": "r²SCAN", "starting_structure": "a measured one from the Crystallography Open Database"}, "values": {"is_altermagnet": true, "largest_spin_moment_within_a_sphere_μB": 0.71, "wave_type": "d", "mean_splitting_in_the_top_1_eV_of_filled_states_eV": 0.019, "mean_splitting_in_the_bottom_1_eV_of_empty_states_eV": 0.009, "largest_splitting_in_those_filled_states_eV": 0.138, "is_clearly_below_other_sorts_of_order": true, "best_other_order_less_best_altermagnet_meV_per_magnetic_atom": 1.5}, "measured": ["Measured: ordered moment 1 μB (for Cu, roughly, by neutron diffraction).", "Measured: ordered moment 0.8 μB (CuSO4 type, for Cu, neutron diffraction).", "Measured: ordered moment 0.83 μB (for Cu, 4.2 K)."], "ground_state": {"method": "r²SCAN", "program": "dft", "energy_above_hull_meV_per_atom": 0, "magnetic_order": "antiferromagnetic"}, "notes_on_the_results": {"notes": ["In the calculated order, spins are opposed in all of the Cu–Cu pairs at 3.33 Å. The real crystal's pattern can be another.", "It is an altermagnet, of d-wave type. No translation or inversion takes one spin's atoms to the other's, but a twofold screw rotation does. So the two spins' bands are split, with a sign that changes across two surfaces through Γ. Of the orders that were searched, the best that isn't an altermagnet lies 1.5 meV per Cu higher. That compares the best order of each sort on the structure and k-points of the search's rougher runs, and so leaves out what each gains by relaxing. Some planes of its magnetic atoms lie 4.2 Å apart, and with the spins reversed in every other period across those it would be no altermagnet. With no atom moved, that order lies 2.2 meV per Cu higher. The energy that is given for the best other order counts that one too.", "The splittings leave out spin–orbit coupling, and are between each band and the same band of the other spin at its k-point. The largest splitting found in the top 1 eV of the filled states is 0.14 eV, between −0.95 and −0.82 eV from the valence top, at a point near k = (0.25, 0.2, 0.4). Bands are paired in order of energy, which understates a splitting where they cross. Here k is in the reciprocal axes of the conventional cell.", "The remaining notes are on the crystal's structure and ground state.", "Without a U, the gap in r²SCAN of a compound with moments on an open d shell can be several times too narrow."]}, "run_times": {"this_property": ["r²SCAN single point, 2 runs (spin-polarised): 10 s (24 atoms, 48 k-points) and 29 s (48 atoms, 24 k-points) on 16 vCPUs."]}}